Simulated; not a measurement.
{"formula": "FeAlO3", "space_group": "Pna2_1", "property": "spontaneous polarisation and its reversal", "method": {"name": "r²SCAN+U (U = 2.5 eV on Fe), by the Berry phase along a path from a relaxed non-polar structure, at 0 K", "program": "The DFT code, with our own scripts for that structure, the path, the branch and the barrier", "known_error": "In our tests on 22 ferroelectric phases, the polarisation at 0 K was typically 28% from the one measured at finite temperature and usually too high, by half or more in all five with barriers under 5 meV per atom. At worst it was 6.6 times the measured one in SrBi₂Ta₂O₉ and 3.5 times in Sn₂P₂S₆, or 1.9 and 2.3 times other published values, which we took up only after seeing those misses. No measurement tests the barrier or the field."}, "notes": ["The polarisation by this route is the change from the reference, a non-polar structure halfway to the reversed crystal, on the one branch that the Berry phase follows over 11 points of a path from there to the crystal, which are interpolated and not relaxed. It is the charge that this route carries, and one that moves other atoms, or turns whole molecules, can give another size or the opposite sign.", "The reference was relaxed with its symmetry held, and is given with its own axes, origin and order of sites.", "The ideal field comes from the path's steepest slope of the energy against the polarisation, with the whole crystal turning over at once. Real crystals switch at far lower fields, by moving the walls between domains, if they don't break down first.", "Of six far references that were found, DFT was given only the two that a learned potential, PET-OMat, chose after relaxing each itself. No value here is the potential's.", "The remaining notes are on the crystal's structure and ground state.", "In our tests on oxides, the gap in r²SCAN with a U missed measured ones by 0.5 eV on average, and was about as often too wide as too narrow.", "r²SCAN+U can choose the wrong magnetic order, or give one to a crystal that really has none."], "caution": "Some of these results are doubtful; see the notes after them.", "values": {"spontaneous_polarisation_μC_per_cm2": null, "switching_barrier_upper_bound_meV_per_atom": 185, "polar_well_depth_upper_bound_meV_per_atom": null, "ideal_switching_field_upper_bound_MV_per_cm": 313, "polarisation_by_this_route_μC_per_cm2": 23.0, "its_components_along_the_axes_μC_per_cm2": {"c": 22.9}, "quanta_between_branches_μC_per_cm2": {"c": 37.6}, "shifts_along_the_polarisation_Å": {"Fe1": 0.07, "Fe2": -0.17, "Al1": 0.45, "Al2": 0.12, "O1": 0.17, "O2": 0.05, "O3": -0.09, "O4": 0.05, "O5": 0.12, "O6": -0.29}, "reference_band_gap_eV": 2.01, "reference_energy_above_the_crystal_meV_per_atom": 178, "reference_structure": {"space_group": "P2/c", "cell": {"a": 9.795, "b": 8.251, "c": 4.963, "beta": 100.63}, "sites": [["Fe", "4g", 0.1254, 0.1552, 0.4852], ["Fe", "4g", 0.3803, 0.3332, 0.4794], ["Al", "4g", 0.1409, 0.4014, 0.89], ["Al", "4g", 0.3741, 0.0891, 0.0196], ["O", "2a", 0, 0, 0], ["O", "2f", 0.5, 0.2348, 0.25], ["O", "2f", 0.5, 0.566, 0.25], ["O", "2f", 0.5, 0.9309, 0.25], ["O", "4g", 0.0316, 0.3511, 0.5308], ["O", "4g", 0.2265, 0.4301, 0.2468], ["O", "4g", 0.2605, 0.2386, 0.806], ["O", "4g", 0.2811, 0.087, 0.3207]]}}, "structure": {"cell": {"a": 4.976, "b": 8.562, "c": 9.287}, "sites": [["Fe", "4a", 0.1662, 0.0317, 0], ["Fe", "4a", 0.1843, 0.3498, 0.2189], ["Al", "4a", 0.1674, 0.345, 0.7964], ["Al", "4a", 0.181, 0.663, 0.9941], ["O", "4a", -0.0007, 0.1751, 0.8555], ["O", "4a", 0.0008, 0.5103, 0.8701], ["O", "4a", 0.0134, 0.8208, 0.8823], ["O", "4a", 0.1466, 0.3334, 0.6041], ["O", "4a", 0.1639, 0.6687, 0.6272], ["O", "4a", 0.1648, 0.0062, 0.5995]], "relaxed_in": "r²SCAN+U (U = 2.5 eV on Fe)", "starting_structure": "a calculated one from the Materials Project"}, "ground_state": {"method": "r²SCAN+U", "program": "dft", "energy_above_hull_meV_per_atom": 21, "magnetic_order": "ferrimagnetic"}, "notes_on_the_results": {"notes": ["The polarisation is given as this route's and not as the crystal's, since the route carries so little charge for its barrier that a field is unlikely to drive it.", "The shifts of the crystal's sites run from the reference to the crystal, and are measured from the mean of the O atoms. The largest shift in any direction is 0.97 Å, of Al.", "The path has a hump, 70% of the way from the crystal to the reference. It may be far smaller or absent on a better path, and another route could be easier. Without the hump, the barrier would be the reference's own height.", "The path has a gap at every point that was calculated.", "Another reference, in space group P2/c, lies 102 meV per atom above the crystal. It gives no polarisation, since the electrons' state and its Berry phase couldn't be followed smoothly to it.", "The calculations for the lowest reference didn't settle, so no depth is given for the polar well.", "The search went on to far references, which take a large shear, or a shift of over 1.2 Å for some atom or 0.56 Å as a root mean square. Their paths' values are printed only for comparison, since a real crystal may well not switch by so long a route.", "A far one, in space group Pccn, lies 252 meV per atom above the crystal. Its unrelaxed path's barrier is 290 meV per atom, and it carries 89.9 μC/cm².", "A far one, in space group P2_1/c, lies 94.0 meV per atom above the crystal. It gives no polarisation, since a point on the way to it came out with no gap, or one under 0.15 eV, which in a magnet may be a failing of the calculation.", "The remaining notes are on the crystal's structure and ground state.", "Its opposed Fe moments are equal, as in an antiferromagnet, and it counts as ferrimagnetic only because no symmetry relates their sites."]}, "run_times": {"this_property": ["r²SCAN+U relaxation, 7 runs (40 atoms, 24 k-points, spin-polarised): from 21 s (2 steps) to 73 s (11 steps) on 16 vCPUs (AMD EPYC), summing to 4.8 min.", "r²SCAN+U single point, 4 runs (40 atoms, spin-polarised): from 26 s (90 k-points) to 59 s (108 k-points) on 16 vCPUs (AMD EPYC), summing to 2.9 min.", "r²SCAN+U single point with band energies, 10 runs (40 atoms, spin-polarised): from 26 s (90 k-points, bands at 7 k-points) to 2.1 min (96 k-points, bands at 71 k-points) on 16 vCPUs (AMD EPYC), summing to 12 min.", "r²SCAN+U single point with Berry-phase polarisation, 54 runs (40 atoms, 45 k-points, spin-polarised): 1.9 to 4.4 min each on 16 vCPUs (AMD EPYC), summing to 2.5 h.", "The learned potential PET-OMat, screening of polarisation-switching paths (40 atoms, 6 paths): 41 s on 4 vCPUs (AMD EPYC).", "r²SCAN+U single point with Berry-phase polarisation, stopped by an error, 3 runs (40 atoms, 45 k-points, spin-polarised): 1.9 to 2.9 min each on 16 vCPUs (AMD EPYC), summing to 6.8 min.", "Together these used 47 vCPU-hours."]}}